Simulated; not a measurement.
{"series": "Selective deposition: each precursor, with no inhibitor, on two surfaces. The first is bare Mo(110), and the second is amorphous SiO₂ with 4.1 Si–CH₃ per nm²", "what_changes": "the precursor", "about": "These values are gathered from the members' own records, and the series may have further members that aren't given here. A pair of members is compared in the methods that have both. The methods disagree on it if two put it in opposite orders, each by more than any stated margin, and it's otherwise too close to tell if one is within that margin. Signs are counted likewise. A percentage is null where the mean size is within the margin. Agreement between methods doesn't show that they're right.", "quantities": [{"quantity": "log₁₀ of the precursor's uptake on the first surface over that on the second, at 250 °C", "methods_and_checks": ["Plane-wave PAW DFT, on periodic slabs. Learned potentials quenched any glass and proposed the poses and paths, and r²SCAN+rVV10 refined the lowest, so it gives the structures, bond lengths and charges. The other functionals' energies are single points on those structures, with hybrids only where the slab has a gap. A lower pose or path may exist, and only a few sorts of first reaction were searched. Rates are by transition-state theory, with the precursor at 10 Pa, and some vibrations only estimated. They can't exceed the collisions, so methods that reach that limit agree whatever their barriers. The precursor's uptake is how often an empty site gains it for at least a second. Where the bound molecule stays that long, every collision is assumed to count, less any that a calculated saddle before that state turns back. Otherwise it's the collisions times the chance of its likeliest reaction that leaves its central atom there. It has a range where a product can fall back or carry that atom off, or where the whole molecule, if it ignored its neighbours, would fill most sites but leaves within a second, as the further step that uses that state up takes a second or no time. Where r²SCAN+rVV10 has a by-product leave within that second, its calculated exit is the further step, and gives no range. A method that gives a member such a range has no value for it, so the tallies leave it out, and can overstate the agreement. An H that splits off on a metal is assumed not to return. rev-vdW-DF2 and optB88-vdW are close kin, so their agreement shows little. A star marks what is bound to the surface, and ·H a molecule or ligand that has taken up a hydrogen. This method's transition states missed our check against measurements: r²SCAN+rVV10 put 18 of 19, mostly of small molecules on silicon and metals, lower against the gas than experiments do, and was off by 0.38 eV on average (76% of their mean size, or 3.7 decades in a rate at 250 °C), and rev-vdW-DF2 by 0.30 eV (59%). A second check judged r²SCAN+rVV10's mean errors by pass marks that we fixed beforehand. Its measurements are mostly of small molecules, and its desorptions mostly of weakly bound ones, near 200 K. The 55 free-energy barriers to desorption from metals were 22% off, mostly too high, which passes, but is no better than guessing one value for all (rev-vdW-DF2 was 30% off, mostly too low, and misses). Without Au and Ag r²SCAN+rVV10's error is 32%, which would miss. The 31 on bare oxides and graphite were 18% off, which passes (rev-vdW-DF2 was 29% off, and misses). The 20 prefactors of desorption were 1.5 decades off, mostly too high, which only just passes, but is no better than guessing one value for all. The 16 free-energy barriers to a first reaction on metals were 26% off, mostly too low, which misses (rev-vdW-DF2 was 26% off, mostly too low, and misses). The 14 free-energy barriers to a layer's decomposition on metals were 51% off, mostly too high, which misses, and is no better than guessing one value for all (rev-vdW-DF2 was 50% off, and misses). The worst was four times too high, in a perfect layer that left its fragments no free site, and 3 more layers gave no value. The 10 chances that a precursor reacts at a collision were 4.2 decades off, too high in 8, which misses, and is no better than guessing one value for all (rev-vdW-DF2 was 4.0 decades off, too high in 8, and misses). About half of those references are our estimates from the dose that saturates a face, whereas the calculation is for its best site. The 12 chances that H₂ or CH₄ reacts at a collision with a metal were 1.6 decades off, too high in 12, which passes (rev-vdW-DF2 was 1.0 decades off, too high in 10, and passes). The 43 full layers' densities were 27% off, which misses. On metals the outcome was right for 42 of 43 molecules that react on heating, and 18 of 27 that leave whole, which misses. Another 5 of its slowest cases hadn't ended. No rate was checked for a precursor of Mo, Ru or Hf, on a native oxide, or for any precursor on a layer. Such calculations failed our test of whether they predict a measured selectivity. A kinetic rule, which we fixed beforehand, turned their energies into a call of growth on one surface, on the other, or with no selectivity. It was right for 22 of 50 published cases (44%), where always saying “no selectivity” is right for 25. Of the 25 selective cases it got 6 and had 3 backwards, and it called 9 of the other 25 selective. Where all the functionals agreed it was right for 19 of 38. On 24 further cases it got 11, as does that same guess. This tests the slabs, the energies and that rule together, and says nothing of any one energy's accuracy. The simpler comparisons of rates that are given here weren't tested themselves, and neither they nor the methods' agreement should be read as a forecast of whether or where a film grows. Each surface is one small, ideal patch, which is taken to stay as it is. A rate is that of the most reactive site that was found, however scarce, so a face with few such sites can seem as reactive as one with many. Steps, grain boundaries, dirt, later reactions, the precursor's decomposition in the gas and the growth of nuclei are left out, so a ratio of first steps' rates isn't a film's selectivity."], "members": [{"member": "Mo(CO)₆ [hexacarbonylmolybdenum]", "note": "By r²SCAN+rVV10, on Mo(110) the precursor binds by 5.4 eV and stays, and is assumed to be taken up at every collision, which is an upper limit, as any barrier on its way in is left out. On Mo(110) its bound state already has a bond far longer than in the gas, and so is partly reacted. On methylated SiO₂ the precursor is taken up by reacting (Mo(CO)₆ → Mo(CO)₅* + CO), at about 10^-8 s⁻¹. Its calculated uptake is at least tenfold faster on Mo(110) by all 3 methods. Its binding on Mo(110) has these doubts. The bound molecule has a bond far longer than in the gas (Mo–C, by 22%), so it's only loosely called whole.", "r²SCAN+rVV10": 11.8, "rev-vdW-DF2": 12.6, "optB88-vdW": 9.6}, {"member": "MoCl₅ [molybdenum pentachloride]", "note": "By r²SCAN+rVV10, on Mo(110) the precursor binds by 6.8 eV and stays, and is assumed to be taken up at every collision, which is an upper limit, as any barrier on its way in is left out. On methylated SiO₂ the precursor is taken up by reacting (MoCl₅ → MoCl₄* + Cl*, opening one of the face's Si–O bonds), at under 10^-10 s⁻¹. Its calculated uptake is at least tenfold faster on Mo(110) by all 3 methods. Its binding on Mo(110) has these doubts. The search for poses also met a reacted state (MoCl₅ → MoCl₃* + Cl* + Cl*) at about -7.7 eV in r²SCAN+rVV10, below the bound molecule and every product on the surface that is given. No path to it is given, so the molecule may be held more firmly than these values and rates suggest."}, {"member": "MoOCl₄ [tetrachlorooxomolybdenum]", "note": "By r²SCAN+rVV10, on Mo(110) the precursor is taken up by reacting (MoOCl₄ → MoOCl₃* + Cl*), at about 10^4 s⁻¹. On Mo(110) DFT didn't search for a barrier on the way to that path's start, so the rate may be too high. On methylated SiO₂ the precursor is taken up by reacting (MoOCl₄ → MoOCl₃* + Cl*, opening one of the face's Si–O bonds (one of its paths)), at about 10^-9 s⁻¹. On methylated SiO₂ part of that reaction's way has no calculated top, so the rate may be too high. Its calculated uptake is at least tenfold faster on Mo(110) by all 3 methods. Its binding on Mo(110) has these doubts. No bound state of the whole molecule was found. The search for poses also met a reacted state (MoOCl₄ → MoOCl* + Cl* + Cl* + Cl*) at about -8.4 eV in r²SCAN+rVV10, below the bound molecule and every product on the surface that is given. No path to it is given, so the molecule may be held more firmly than these values and rates suggest. Its reaction on Mo(110) has these doubts. Its binding on methylated SiO₂ has these doubts. D3's coefficients for Mo switch near these structures, by a step of about 0.11 eV for each such atom, so HSE06-D3(BJ)'s values are less sure. Its reaction on methylated SiO₂ has these doubts. A stretch of its way has no located saddle, and a higher one may lie there. Its reaction energy is that of a lower form of the product, to which no way was calculated.", "r²SCAN+rVV10": 12.8, "rev-vdW-DF2": 13.2, "optB88-vdW": 11.3}]}, {"quantity": "the precursor's binding energy on the first clean surface less that on the second, in eV, which is negative where the first binds it more strongly"}]}